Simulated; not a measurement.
{"formula": "BaNi4Sb12", "space_group": "Im-3", "property": "plasma frequency and Fermi velocity", "method": {"name": "r²SCAN", "program": "The DFT code and BoltzTraP2 26.3.1", "known_error": "In our tests on 28 metals, its plasma frequencies missed the measured ones by 13% in the median and were mostly too high, most of all in the magnets Fe and FeSn, at 1.7 and 2.6 times the measured."}, "notes": ["BoltzTraP2 interpolated the bands from 1471 irreducible k-points. The sums over the Fermi surface are at 300 K, without spin–orbit coupling. The plasma frequency is Drude's, unscreened. All electrons are taken to have one mean free path λ, which isn't calculated. Correlations that make electrons heavier are left out."], "structure": {"cell": {"a": 9.315}, "sites": [["Ba", "2a", 0, 0, 0], ["Ni", "8c", 0.25, 0.25, 0.25], ["Sb", "24g", 0, 0.1626, 0.3423]], "relaxed_in": "r²SCAN", "starting_structure": "a calculated one from the Alexandria database"}, "values": {"plasma_frequency_eV": 3.83, "rms_fermi_velocity_1e5_m_per_s": 4.42, "resistivity_times_mean_free_path_1e-16_ohm_m2": 16.4}, "ground_state": {"method": "r²SCAN", "program": "dft", "energy_above_hull_meV_per_atom": 52, "magnetic_order": "none"}, "notes_on_the_results": {"notes": ["On their own k-mesh, these sums have 0.68 states per eV and atom at the Fermi level."]}, "run_times": {"this_property": ["r²SCAN single point with band energies (17 atoms, 5×5×5 k-mesh, bands at 18 k-points): 25 s on 4 vCPUs (Intel Xeon).", "r²SCAN single point with band energies, 11 runs (17 atoms, 5×5×5 k-mesh): from 8 s (bands at 35 k-points) to 1.9 min (bands at 735 k-points) on 16 vCPUs, summing to 11 min.", "BoltzTraP2, band interpolation and Boltzmann transport, 6 runs (17 atoms, 6 bands): from 3 s (18 irreducible k-points) to 19 s (1,471 irreducible k-points) on 4 vCPUs (AMD EPYC), summing to 42 s.", "Together these used 2.9 vCPU-hours."]}}